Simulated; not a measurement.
{"formula": "BaZr(BO3)2", "space_group": "R-3", "property": "point defect", "of": {"defect": "interstitial O"}, "method": {"name": "r²SCAN supercell at one k-point, searched from several starting structures in PBEsol, corrected for its size, and set against HSE06's band edges", "program": "VASP 6.6.1, with our DFT code for the band edges and the permittivity, and pydefect 0.10.1 for the correction"}, "notes": ["Charges from +2 to −2 were calculated, in a supercell of 60 atoms whose images lie 9.7 Å apart. There, at one mean-value k-point, away from Γ, VASP relaxed 15 defect structures with PBEsol, and then, with r²SCAN, the best at each charge that the defect held. A relaxation stops, often at its first step in the second functional, once it is predicted to gain under 4 meV more in the first or 8 meV in the second, and that gain is counted. One that runs out of steps may have up to 50 meV left. The size correction (after Kumagai and Oba) uses a static permittivity of 13.1 to 14.2 by axis.", "The remaining notes are on the crystal's structure and ground state.", "The gap in r²SCAN is typically 20 to 30% too narrow, by our tests."], "caution": "Some of these results are doubtful; see the notes after them.", "values": {"host_band_gap_eV": 6.05, "stable_charges": [0, -2], "further_charges_may_be_stable": true, "transition_levels": [{"charges": "0/-2", "above_valence_band_eV": 2.08, "below_conduction_band_eV": 3.98}], "formation_energy_with_fermi_level_at_valence_band_top_eV": {"+1": 2.66, "0": 2.63, "-1": 4.8, "-2": 6.79}, "formation_energy_with_fermi_level_in_mid_gap_eV": 0.74, "growth_for_these_energies": {"favours_the_defect": "most", "chemical_potentials_from_elements_at_0_K_eV": {"O": -1.1}, "in_equilibrium_with": ["O₂ gas at 1000 K and 1 bar"]}, "opposite_growth": {"chemical_potentials_from_elements_at_0_K_eV": {"O": -4.4}, "in_equilibrium_with": ["solid BaZrO₃ from the Materials Project", "solid ZrB₂ from the Materials Project", "solid Ba₇Zr(BO₃)₆ (structure by analogy)"], "adds_to_formation_energy_eV": 3.3}}, "structure": {"cell": {"a": 5.182, "c": 16.957}, "sites": [["Ba", "3a", 0, 0, 0], ["Zr", "3b", 0, 0, 0.5], ["B", "6c", 0, 0, 0.2384], ["O", "18f", 0.0345, 0.4619, 0.9066]], "relaxed_in": "r²SCAN", "starting_structure": "a calculated one from the Alexandria database"}, "ground_state": {"method": "r²SCAN", "program": "our DFT code", "energy_above_hull_meV_per_atom": 0, "magnetic_order": "none"}, "notes_on_the_results": {"notes": ["Aligned by the mean electrostatic potential, HSE06's valence-band top lies 0.81 eV below r²SCAN's, and its conduction-band bottom 0.36 eV above r²SCAN's, whose gap is 4.88 eV with the supercell's settings. Unless it is said below, a deep level stays put while those edges move, so its depth changes by that edge's shift.", "The level (0/−2) takes more than one electron at once, but there the charge −1 lies 0.09 eV higher, so near that a negative U isn't shown. No positive state was found to be stable in the gap (though the crossing (+1/0) lies only 0.03 eV inside the valence band).", "At a charge of −2, it has 1 B at 1.44 Å and 1 Zr at 2.08 Å. At a charge of 0, it has 1 B at 1.41 Å and 1 O at 1.46 Å, and one O atom has moved 0.9 Å away from it.", "From its element at 0 K, whatever else that would form, it costs 1.10 eV less.", "At a charge of 0 the defect can capture an electron from the conduction-band bottom, which frees 3.89 eV. Its luminescence isn't settled, since with the atoms held the charge of −1 didn't stay on the defect, so these numbers are only for information. The atoms then rearrange, by 19.4 amu^½ Å in mass-weighted distance, and give 3.99 eV to phonons, which is more than that, so it gives off no light. Of that relaxation, 0.29 eV is the correction for the cell's size, mostly for the ions' polarisation beyond it. The motion and its forces are only those within the cell. An atom moves by 1.5 Å or more, so that distance is too long if a like site lies nearer. By the forces that set off that motion, the phonons' mean energy is 16 meV, and so the Huang–Rhys factor is 252. The two states' parabolas cross 0.00 eV up, which is the classical barrier to capture without light. Any error in HSE06's gap passes into these energies. This capture is at the level (0/−1), 2.16 eV above the valence-band top and 3.89 eV below the conduction-band bottom. That isn't among the levels above, since the state at a charge of −1 misses being stable by 0.09 eV where it comes nearest. In that state, with one unpaired electron and 58% of the atoms' spin on one O, it has 1 B at 1.50 Å and 1 Zr at 2.26 Å.", "O₂ is taken as no richer than at 1000 K and 1 bar, and all else is at 0 K. With the Fermi level less than 2.66 eV below the conduction-band bottom its energy is below zero, so it would form until it had pushed the Fermi level back.", "At a charge of +1, where it isn't stable, the last carriers may be the band's own, which only so small a cell holds near the defect. Each charge's spin was chosen at a k-point that splits degenerate levels, and in PBEsol unless another came close there, so a higher one may be the true one. Only its likeliest places were calculated, so a lower one may have been missed. Only the nearest neighbours are listed, so longer bonds may be left out. HSE06 often makes so wide a gap too narrow, by a few tenths of an eV or, in the widest, by over 2 eV, so levels may lie further from one edge or both than is given, and one just inside the true gap may be missed. The edges' error also passes into the formation energies of charged states, and of those with a shallow or localised carrier.", "Another form of this crystal is 1 meV per atom lower, so this one may be unstable to a distortion that this supercell can't hold."], "on_the_method": {"known_error": "This sort of defect wasn't checked systematically, but donors' levels deeper than 0.1 eV were 0.4 eV from measured ones on average, and anion vacancies' 0.6 eV; formation energies were 0.5 eV off for Schottky and Frenkel pairs, nearly all in halides, and a like calculation of neutral oxygen vacancies was 0.8 eV off."}}, "run_times": {"this_property": ["Our DFT code, r²SCAN single point (10 atoms, 81 k-points): 5 s on 4 vCPUs (Intel Xeon).", "Our DFT code, HSE06 single point with band energies (10 atoms, 50 k-points, bands at 1 k-point): 13 s on 16 vCPUs (Intel Xeon).", "Our DFT code, r²SCAN single point with band energies (10 atoms, 196 k-points, bands at 4 k-points): 8 s on 4 vCPUs (Intel Xeon).", "Our DFT code, r²SCAN DFPT Γ-point phonons, permittivity and Born charges with their ground state (10 atoms, 81 k-points, further k-points of its own for the field's response): 11 s on 16 vCPUs (AMD EPYC).", "pydefect, finite-size charge corrections, 15 runs: 2 to 3 s each on 4 vCPUs (AMD EPYC), summing to 41 s.", "Its runs, timed or not, include those on the perfect crystal, and any on an element, but not those behind its hull of competing phases."]}}